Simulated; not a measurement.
{"formula": "LuP5O14", "space_group": "C2/c", "property": "effective masses", "method": {"name": "r²SCAN without spin–orbit coupling or phonons, as the bare bands' conductivity masses, averaged over each edge's carriers at 300 K", "program": "The DFT code and BoltzTraP2 26.3.1", "known_error": "We have no test on bands as narrow as its holes', whose masses depend strongly on the functional, and whose real carriers often hop as small polarons, while in our tests the electrons' masses of 12 semiconductors were 8% off HSE06's."}, "notes": ["A carrier's mass is the harmonic mean over directions.", "The distance to the next band is the least at one k-point, among the states within 0.1 eV of the edge.", "A density-of-states mass gives the effective density of states at 300 K, and can lie under the conductivity mass where a band isn't parabolic.", "r²SCAN puts lutetium's filled 4f level too high, so it may form the valence top here or mix into it, where a real crystal's doesn't.", "Coordinates of k are in the reciprocal axes of the conventional cell.", "The remaining notes are on the crystal's structure and ground state.", "The gap in r²SCAN is typically 20 to 30% too narrow, by our tests."], "caution": "The crystal's structure or ground state is in some doubt; see the notes after the results.", "structure": {"cell": {"a": 12.843, "b": 12.714, "c": 12.36, "beta": 91.34}, "sites": [["Lu", "4e", 0, 0.0188, 0.25], ["Lu", "4e", 0, 0.4684, 0.25], ["P", "8f", 0.0242, 0.3506, 0.5343], ["P", "8f", 0.1446, 0.0345, 0.9991], ["P", "8f", 0.1496, 0.1684, 0.603], ["P", "8f", 0.1745, 0.2474, 0.2609], ["P", "8f", 0.1831, 0.3645, 0.8903], ["O", "8f", 0.0246, 0.401, 0.4274], ["O", "8f", 0.06, 0.4049, 0.6347], ["O", "8f", 0.0766, 0.0657, 0.0888], ["O", "8f", 0.0863, 0.2412, 0.5228], ["O", "8f", 0.0905, 0.1281, 0.6938], ["O", "8f", 0.0916, 0.3026, 0.943], ["O", "8f", 0.1098, 0.0397, 0.8854], ["O", "8f", 0.1133, 0.1531, 0.2862], ["O", "8f", 0.1245, 0.348, 0.2314], ["O", "8f", 0.1535, 0.4539, 0.8216], ["O", "8f", 0.1928, 0.0824, 0.5251], ["O", "8f", 0.244, 0.2742, 0.8346], ["O", "8f", 0.2466, 0.2366, 0.6355], ["O", "8f", 0.2499, 0.3967, 0.9932]], "relaxed_in": "r²SCAN", "starting_structure": "a measured one from the Crystallography Open Database"}, "values": {"electron_mass_mₑ": 0.54, "electron_masses_by_direction_mₑ": {"at 5° from c": 0.59, "across that direction": 0.52}, "electron_density_of_states_mass_mₑ": 0.54, "effective_density_of_conduction_states_at_300_K_per_cm3": 9.8e+18, "conduction_bottom_at": "Γ", "distance_to_the_next_conduction_band_eV": 0.66, "hole_mass_mₑ": 7.7, "hole_masses_by_direction_mₑ": {"along c": 4.2, "along a": 11, "along b": 16}, "hole_density_of_states_mass_mₑ": 5.4, "effective_density_of_valence_states_at_300_K_per_cm3": 3.2e+20, "valence_top_at": "zone-boundary point k = (1, 0, 0)", "distance_to_the_next_valence_band_eV": 0.0}, "ground_state": {"method": "r²SCAN", "program": "dft", "energy_above_hull_meV_per_atom": 0, "magnetic_order": "none"}, "notes_on_the_results": {"notes": ["The remaining notes are on the crystal's structure and ground state.", "Learned potentials relaxed some other structures of this formula and put them higher, and DFT didn't calculate them, so one may still be lower."]}, "run_times": {"this_property": ["r²SCAN single point with band energies, 8 runs (80 atoms, 12 k-points): from 21 s (bands at 12 k-points) to 6.1 min (bands at 231 k-points) on 16 vCPUs, summing to 21 min.", "BoltzTraP2, band interpolation and Boltzmann transport (80 atoms, 17 bands, 405 irreducible k-points): 11 s on 4 vCPUs (AMD EPYC).", "Together these used 5.6 vCPU-hours."]}}